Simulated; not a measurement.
{"formula": "C15H15ClO6", "space_group": "P2_1", "property": "band gap", "method": {"name": "HSE06, without phonons or spin–orbit coupling, but for the values that name the coupling", "program": "dft", "known_error": "In our tests on crystals of molecules or rare-gas atoms, HSE06's gap was 2 to 4.6 eV narrower than our G₀W₀'s and 3.8 narrower than one measured band gap, though 0.3 above one edge of absorption."}, "notes": ["Coordinates of k are in the reciprocal axes of the conventional cell."], "values": {"band_gap_eV": 5.29, "gap_type": "indirect, but nearly direct", "valence_top_at": "zone-boundary point k = (0.5, 0, 0)", "conduction_bottom_at": "zone-boundary point k = (0.5, 0, −0.5)", "least_direct_gap_eV": 5.3, "least_direct_gap_at": "zone-boundary point k = (0.5, 0, −0.5)", "band_gap_with_spin_orbit_eV": 5.29}, "structure": {"cell": {"a": 9.197, "b": 8.451, "c": 9.262, "beta": 93.48}, "sites": [["C", "2a", 0.0247, 0, 0.2482], ["C", "2a", 0.0357, 0.1599, 0.9863], ["C", "2a", 0.0932, 0.6591, 0.9426], ["C", "2a", 0.0955, 0.5822, 0.8108], ["C", "2a", 0.1252, 0.4219, 0.3464], ["C", "2a", 0.1518, 0.0006, 0.1749], ["C", "2a", 0.1599, 0.0838, 0.0452], ["C", "2a", 0.2669, 0.1158, 0.698], ["C", "2a", 0.2883, 0.4152, 0.3746], ["C", "2a", 0.3044, 0.0929, 0.9772], ["C", "2a", 0.3105, 0.1935, 0.8406], ["C", "2a", 0.3334, 0.9245, 0.5307], ["C", "2a", 0.3689, 0.3161, 0.1549], ["C", "2a", 0.4258, 0.1728, 0.0764], ["C", "2a", 0.4681, 0.2478, 0.8451], ["H", "2a", 0.018, 0.9376, 0.3498], ["H", "2a", 0.0367, 0.2212, 0.8836], ["H", "2a", 0.0752, 0.3124, 0.3812], ["H", "2a", 0.0817, 0.5201, 0.4072], ["H", "2a", 0.0957, 0.4418, 0.2319], ["H", "2a", 0.1903, 0.7162, 0.9893], ["H", "2a", 0.2232, 0.8777, 0.514], ["H", "2a", 0.2465, 0.9366, 0.2194], ["H", "2a", 0.2453, 0.3008, 0.8487], ["H", "2a", 0.3188, 0.3858, 0.4866], ["H", "2a", 0.3412, 0.5249, 0.3444], ["H", "2a", 0.3526, 0.0143, 0.4496], ["H", "2a", 0.344, 0.9738, 0.9548], ["H", "2a", 0.413, 0.8301, 0.5275], ["H", "2a", 0.481, 0.0897, 0.1506], ["O", "2a", 0.169, 0.1613, 0.6153], ["O", "2a", 0.3432, 0.4402, 0.0935], ["O", "2a", 0.3537, -0.0066, 0.6731], ["O", "2a", 0.3511, 0.2863, 0.2932], ["O", "2a", 0.4665, 0.8016, 0.2522], ["O", "2a", 0.4704, 0.7309, 0.0203], ["Cl", "2a", 0.2526, 0.5897, 0.7152]], "relaxed_in": "r²SCAN+rVV10", "starting_structure": "a measured one from the Crystallography Open Database"}, "ground_state": {"method": "r²SCAN+rVV10", "program": "dft", "energy_above_hull_meV_per_atom": 226, "band_gap_eV": 4.39, "magnetic_order": "none"}, "notes_on_the_results": {"notes": ["Spin–orbit coupling doesn't change the gap in r²SCAN on this structure, and so is taken not to change HSE06's."]}, "run_times": {"this_property": ["HSE06 single point with band energies (74 atoms, 8 k-points, bands at 4 k-points): 66 s on 32 vCPUs (Intel Xeon).", "r²SCAN single point, 2 runs (74 atoms): 14 s (3×3×3 k-mesh) and 49 s (54 k-points) on 16 vCPUs.", "r²SCAN single point with band energies, 3 runs (74 atoms, 3×3×3 k-mesh): from 33 s (bands at 70 k-points) to 55 s (bands at 22 k-points) on 16 vCPUs, summing to 2.4 min.", "r²SCAN+SOC single point with band energies (74 atoms, 3×3×3 k-mesh, with a search for the band edges over many further k-points): 3.5 min on 16 vCPUs (Intel Xeon).", "Together these used 2.4 vCPU-hours.", "Of these, the runs added for a study of the band edges with spin–orbit coupling (methods run: r²SCAN, r²SCAN+SOC) used 1.8 vCPU-hours.", "A calculation may also rest on runs that weren't added for it."]}}